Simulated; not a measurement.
{"formula": "ZnS", "space_group": "R3m", "property": "dielectric response", "method": {"name": "r²SCAN perturbation theory, at 0 K", "program": "dft", "known_error": "In our tests against measurements, in r²SCAN, electronic permittivities of main-group and closed-shell compounds were typically 4% too high (65 crystals), and static ones under 20 were 4% off (85, mostly measured at room temperature)."}, "notes": ["The indices and the reflectance, at normal incidence, hold well below the gap and above the vibrations, and the polarisability is by Clausius and Mossotti's relation. A single permittivity is a mean over directions, and the single index and the reflectance follow from the mean electronic permittivity. The principal indices are listed lowest first, and the birefringence is their spread.", "Tensors have x along a and y in the plane of a and b, and a Born tensor is that of the atom at its site's listed position, with a row for each direction of the field. An element's sites are numbered in the structure's order.", "The listed frequencies are harmonic, at Γ and transverse, with each degenerate set given once. Stability away from Γ wasn't calculated.", "The static permittivity is for a cell that keeps its shape, so it leaves out any part from a piezoelectric strain.", "The remaining notes are on the crystal's structure and ground state.", "The gap in r²SCAN is typically 20 to 30% too narrow, by our tests."], "structure": {"cell": {"a": 3.807, "c": 46.802}, "sites": [["Zn", "3a", 0, 0, 0], ["Zn", "3a", 0, 0, 0.1334], ["Zn", "3a", 0, 0, 0.2667], ["Zn", "3a", 0, 0, 0.4001], ["Zn", "3a", 0, 0, 0.5335], ["S", "3a", 0, 0, 0.0499], ["S", "3a", 0, 0, 0.1833], ["S", "3a", 0, 0, 0.3166], ["S", "3a", 0, 0, 0.45], ["S", "3a", 0, 0, 0.5834]], "relaxed_in": "r²SCAN", "starting_structure": "a measured one from the Crystallography Open Database"}, "values": {"static_permittivity": 8.44, "electronic_permittivity": 5.4, "ionic_permittivity": 3.04, "refractive_index": 2.32, "principal_refractive_indices": [2.317, 2.317, 2.337], "birefringence": 0.019, "reflectance_below_the_gap": 0.159, "electronic_polarisability_Å3_per_formula_unit": 5.56, "static_permittivity_tensor": [[8.31, 0, 0], [0, 8.31, 0], [0, 0, 8.7]], "electronic_permittivity_tensor": [[5.37, 0, 0], [0, 5.37, 0], [0, 0, 5.46]], "born_charges_e": [{"site": "Zn1", "mean": 1.98, "tensor": [[1.97, 0, 0], [0, 1.97, 0], [0, 0, 2.0]]}, {"site": "Zn2", "mean": 1.97, "tensor": [[1.94, 0, 0], [0, 1.94, 0], [0, 0, 2.03]]}, {"site": "Zn3", "mean": 1.98, "tensor": [[1.95, 0, 0], [0, 1.95, 0], [0, 0, 2.03]]}, {"site": "Zn4", "mean": 1.97, "tensor": [[1.94, 0, 0], [0, 1.94, 0], [0, 0, 2.03]]}, {"site": "Zn5", "mean": 1.97, "tensor": [[1.94, 0, 0], [0, 1.94, 0], [0, 0, 2.03]]}, {"site": "S1", "mean": -1.98, "tensor": [[-1.95, 0, 0], [0, -1.95, 0], [0, 0, -2.03]]}, {"site": "S2", "mean": -1.97, "tensor": [[-1.94, 0, 0], [0, -1.94, 0], [0, 0, -2.03]]}, {"site": "S3", "mean": -1.98, "tensor": [[-1.96, 0, 0], [0, -1.96, 0], [0, 0, -2.01]]}, {"site": "S4", "mean": -1.97, "tensor": [[-1.94, 0, 0], [0, -1.94, 0], [0, 0, -2.03]]}, {"site": "S5", "mean": -1.98, "tensor": [[-1.96, 0, 0], [0, -1.96, 0], [0, 0, -2.01]]}], "infrared_active_frequencies_cm-1": [50, 50, 70, 70, 119, 120, 187, 188, 272, 275, 276, 277, 281, 284, 339, 339, 341, 341], "permittivity_that_each_adds": [0.0, 0.0, 0.0, 0.0, 0.0, 0.0, 0.0, 0.0, 1.08, 1.94, 0.01, 0.0, 0.0, 0.0, 0.0, 0.0, 0.0, 0.0], "other_optical_frequencies_cm-1": [], "highest_polar_longitudinal_frequency_cm-1": 343}, "measured": ["Measured on ZnS (phase not stated): electronic permittivity 5.2.", "Measured on ZnS (phase not stated): electronic permittivity 5.13.", "Measured on ZnS (cubic, F-43m): electronic permittivity 5.13.", "Measured on ZnS (F-43m): highest zone-centre phonon 278 cm⁻¹ (at 16 K, by Raman scattering).", "Measured on ZnS (F-43m): highest zone-centre phonon 277 cm⁻¹ (Raman scattering at room temperature).", "Measured on ZnS (phase not stated): refractive index 2.3 (visible spectrum).", "Measured on ZnS (phase not stated): refractive index 2.368 (single crystal, at 589.3 nm, 300 K).", "Measured on ZnS (sphalerite, F-43m): refractive index 2.37 (at 589 nm, mineral).", "Measured on ZnS (wurtzite, P63mc): size of the birefringence 0.004 (single crystal, at 1400 nm).", "Measured on ZnS (F-43m): static permittivity 8.9 (300 K, oscillator fit to infrared reflectivity).", "Measured on ZnS (phase not stated): static permittivity 8.7 (polycrystal, static (0 Hz)).", "Measured on ZnS (phase not stated): static permittivity 8.3 (bulk value).", "Measured on ZnS (phase not stated): zone-centre LO phonon 43.6 meV.", "Measured on ZnS (β, F-43m): zone-centre LO phonon 352 cm⁻¹.", "Measured on ZnS (phase not stated): zone-centre LO phonon 44 meV."], "ground_state": {"method": "r²SCAN", "program": "dft", "energy_above_hull_meV_per_atom": 0, "magnetic_order": "none"}, "notes_on_the_results": {"notes": ["Of the 3.04 that the ions add to the mean permittivity, 1.94 comes from the vibration at 275 cm⁻¹ (kinetic energy 67% S and 33% Zn) and 1.08 from that at 272 cm⁻¹ (67% S and 33% Zn). The polar vibrations' mean frequency, weighted by what each adds and taken over inverse squares, is 274 cm⁻¹.", "The lowest optical vibration's kinetic energy is 70% Zn and 30% S, and the highest one's 76% S and 24% Zn."]}, "run_times": {"this_property": ["r²SCAN DFPT Γ-point phonons, permittivity and Born charges with their ground state (10 atoms, 100 k-points, 240-point k-mesh for the field's response in a reduced basis): 8.2 min on 16 vCPUs (Intel Xeon)."]}}